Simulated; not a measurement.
{"formula": "SrCO3", "space_group": "Pnma", "property": "relaxed structure and ground state", "method": {"name": "AM05", "program": "VASP 6.6.1", "in_general": "The crystal is relaxed with density functional theory in VASP, a plane-wave PAW code, using AM05, a GGA functional, with spin. DFT starts from a learned potential's guess (PET-MAD or PET-OMat) where that lies near the starting structure, and from the starting structure too where the guess goes far. A few collinear magnetic orders are tried wherever a moment survives, and the relaxation keeps the starting symmetry unless such an order lowers it. All this is at 0 K, for perfectly ordered crystals, without zero-point energy, spin–orbit coupling, a Hubbard U or long-range dispersion forces. VASP gives the energies, forces and stresses, and our own optimiser moves the atoms and the cell, with the stress corrected for the finite cutoff."}, "structure": {"cell": {"a": 6.047, "b": 5.112, "c": 8.426}, "sites": [["Sr", "4c", 0.244, 0.25, 0.0838], ["C", "4c", 0.0843, 0.25, 0.7418], ["O", "4c", 0.0928, 0.25, 0.5889], ["O", "8d", 0.0854, 0.0313, 0.8189]], "relaxed_in": "AM05", "starting_structure": "a measured one from the Crystallography Open Database", "before_relaxation": {"space_group": "Pnma", "cell": {"a": 6.02, "b": 5.093, "c": 8.376}, "sites": [["Sr", "4c", 0.2417, 0.25, 0.0841], ["C", "4c", 0.08, 0.25, 0.742], ["O", "4c", 0.095, 0.25, 0.587], ["O", "8d", 0.088, 0.031, 0.819]]}}, "values": {"volume_Å3_per_atom": 13.02, "density_g_per_cm3": 3.76, "band_gap_eV": 4.47, "least_direct_gap_eV": 4.49, "magnetic_order": "none"}, "measured": ["Measured at an unlisted temperature: a = 6.020 Å, b = 5.093 Å and c = 8.376 Å (Pannhorst and Löhn, Zeitschrift für Kristallographie 131, 455, 1970; COD 9008198). The relaxed volume is 1.4% larger. In the measured cell, the relaxed fractional coordinates put every atom within 0.03 Å of its measured place."], "notes_on_the_results": {"notes": ["Relaxed SrCO₃: space group Pnma, 20 atoms in the primitive cell, 13.02 Å³ per atom, 3.76 g/cm³", "Neighbours: Sr has 9 O at 2.56 to 2.74 Å. C has 3 O at 1.29 Å. O1 has 1 C at 1.29 Å and 3 Sr (1 at 2.56 and 2 at 2.74 Å). O2 has 1 C at 1.29 Å and 3 Sr (1 at 2.59, 1 at 2.66 and 1 at 2.67 Å). The shortest Sr–C distance is 3.04 Å.", "Elemental C couldn't be calculated in AM05, so there is no formation energy.", "Elemental O couldn't be calculated in AM05, so there is no formation energy.", "Magnetism: no moments survive from a start with parallel spins.", "Band gap (AM05): 4.47 eV, indirect, from the zone-boundary point k = (0.5, 0, 0) to Γ. The least direct gap is 4.49 eV, at Γ. Here k is in the reciprocal axes of the conventional cell."]}, "run_times": {"this_calculation": ["VASP, AM05 single point, 2 runs (20 atoms): 52 s (90 k-points) and 6.3 min (24 k-points, spin-polarised, light settings) on 32 vCPUs.", "The learned potential PET-OMat, finite-difference Hessian to precondition DFT's relaxation (20 atoms): 14 s on 4 vCPUs (Intel Xeon).", "VASP, AM05 relaxation (20 atoms, 24 k-points, 3 steps): 84 s on 32 vCPUs (Intel Xeon).", "VASP, AM05 single point with band energies (20 atoms, 36 k-points, bands at 86 k-points): 2.6 min on 32 vCPUs (Intel Xeon).", "Together these used 6.0 vCPU-hours."]}}